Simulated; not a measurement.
{"formula": "Mo3Cr2MnB4", "space_group": "Amm2", "property": "surface energy and work function", "of": {"face": "(0 1 0)", "terminations": ["half a plane of B, with Mo at 0.54 Å beneath it as cut", "half a plane of B, with MoMnB2 at 0.92 Å beneath it as cut"]}, "method": {"name": "r²SCAN on a slab", "program": "dft", "known_error": "In our r²SCAN tests on four faces of Fe and Ni, work functions were 0.25 to 1.0 eV too low, and Fe's mean surface energy matched measurement; other magnets' are untested."}, "notes": ["The surface stress is rough: in our test on one face of a metal, it went from 0.8 to 1.9 N/m with the mesh and the thickness.", "The moments are sizes, for each element's outermost atoms, however deep those lie. Each is within a sphere whose radius is about 0.4 of its atom's shortest bond, so a change in that bond at the face changes the value by that alone.", "The cut leaves half of one plane on each side, and a face that ends in a whole plane can have very different values.", "The slab's two sides differ, so its energy and stress are their means, and any pair of numbers is in the order of the terminations.", "The slab is bare and stoichiometric. A learned potential (PET-OMat) chose its cut and starting positions, from which r²SCAN relaxed it, with its middle held. A reconstruction may have been missed, and no other thickness was tried.", "The remaining notes are on the crystal's structure and ground state.", "r²SCAN puts the magnetic metals Cr, Fe and Co too low in energy beside many of their compounds, so one that has been made can seem unstable, most of all where that element is among its competing phases.", "r²SCAN can give a metal moments that are too large, or that the real one lacks, and can choose the wrong order."], "caution": "Some of these results are doubtful; see the notes after them.", "values": {"mean_surface_energy_J_per_m2": 3.31, "work_function_eV": [4.64, 5.13], "mean_tensile_surface_stress_averaged_over_directions_N_per_m": 2.6, "outer_atoms_move_out_from_slab_middle_A": [{"B": -0.27}, {"B": -0.17}], "moment_within_spheres_of_topmost_atoms_μB": [{"Cr": {"least": 1.9, "greatest": 2.74}, "Mn": 2.67}, {"Cr": {"least": 0.48, "greatest": 1.03}, "Mn": 3.14}], "their_moment_within_spheres_in_the_crystal_μB": [{"Cr": 0.32, "Mn": 2.79}, {"Cr": 0.32, "Mn": 2.79}]}, "structure": {"cell": {"a": 3.097, "b": 8.17, "c": 8.089}, "sites": [["Mo", "2a", 0, 0, 0], ["Mo", "4d", 0, 0.1778, 0.3254], ["Cr", "4e", 0.5, 0.2487, 0.5749], ["Mn", "2a", 0, 0, 0.6487], ["B", "2b", 0.5, 0, 0.2115], ["B", "2b", 0.5, 0, 0.4461], ["B", "4e", 0.5, 0.1124, 0.8188]], "relaxed_in": "r²SCAN", "starting_structure": "a calculated one, made by putting other elements into a structure from the Materials Project or the Crystallography Open Database and relaxing it with the learned potential PET-OMat", "slab": {"atoms": 80, "thickness_A": 16.3, "surface_cell": {"a": 6.19, "b": 8.09, "gamma": 90.0}}}, "ground_state": {"method": "r²SCAN", "program": "dft", "energy_above_hull_meV_per_atom": 59, "magnetic_order": "antiferromagnetic"}, "notes_on_the_results": {"notes": ["The slab was started in the crystal's magnetic order, and no other was tried, but the spins of some Cr atoms near a face turned over.", "The cut breaks 24.0 Mo–B (2.31 to 2.34 Å), 12.0 Cr–B (2.27 to 2.36 Å), 12.0 Mo–Mo (2.91 to 3.01 Å), 8.0 Cr–Mn (2.62 Å), 8.0 Mo–Cr (2.64 Å), 8.0 Mo–Mn (2.99 to 3.00 Å), 4.0 Mn–B (2.27 Å) and 2.0 B–B (1.84 Å) bonds per nm², for the two new faces together.", "Another cut of this face gives 3.37 J/m², as the mean of its two sides.", "Another cut of this face gives 3.56 J/m²."]}, "run_times": {"this_property": ["The learned potential PET-OMat, first guess at the structure, which DFT may not use (20 atoms): 8 s on 4 vCPUs (AMD EPYC).", "The learned potential PET-OMat, screening and relaxations of candidate slabs, 4 runs: from 49 s (at most 96 atoms, 1 face) to 2.9 min (at most 96 atoms, 8 faces) on 16 vCPUs (AMD EPYC), summing to 8.2 min.", "r²SCAN relaxation in a fixed cell, 7 runs (spin-polarised, cell with vacuum): from 3.2 min (40 atoms, 48 k-points, 5 steps) to 19 min (80 atoms, 30 k-points, 6 steps) on 16 vCPUs, summing to 68 min.", "r²SCAN single point, 2 runs (120 atoms, 35 k-points, spin-polarised, cell with vacuum): 9.8 to 16 min each on 32 vCPUs (Intel Xeon).", "r²SCAN single point, 9 runs (spin-polarised): from 32 s (20 atoms, 1,008 k-points) to 7.2 min (40 atoms, 126 k-points, cell with vacuum) on 16 vCPUs, summing to 33 min.", "Together these used 43 vCPU-hours.", "These runs were for 7 cuts of its faces together."]}}